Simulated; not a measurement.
{"formula": "CuCr2O6", "space_group": "P-1", "property": "band gap", "method": {"name": "HSE06, without phonons or spin–orbit coupling", "program": "dft", "known_error": "In our tests on 44 magnetic insulators of 3d metals, HSE06 missed the measured gap, mostly an edge of absorption, by 0.7 eV on average, and was usually too wide."}, "notes": ["The least direct gap is taken within one spin.", "HSE06's band edges were sought on its k-mesh, at points where the ground state's bands lie at or near their edges, and where its own levels pointed to a narrower gap. So a place that symmetry doesn't fix is usually taken from those bands, and is only rough.", "HSE06 can hold up moments and open a false gap in a compound that is really a metal, as many with one d electron or a mixed valence are.", "Coordinates of k are in the reciprocal axes of the conventional cell.", "The remaining notes are on the crystal's structure and ground state.", "r²SCAN binds monovalent Cu in oxides too weakly against divalent Cu and the metal, by about 0.1 eV for each Cu atom in our test against measurement. So it makes Cu₂O unstable against CuO and Cu, though the real one is stable.", "A non-collinear magnetic order, of which none was calculated, may be lower.", "r²SCAN+U can choose the wrong magnetic order, or give one to a crystal that really has none."], "caution": "The crystal's structure or ground state is in some doubt; see the notes after the results.", "values": {"band_gap_eV": 2.18, "gap_type": "indirect", "valence_top_at": "zone-boundary point k = (0, 0.5, 0)", "conduction_bottom_at": "near k = (0.33, −0.17, 0)", "least_direct_gap_eV": 2.3, "least_direct_gap_at": "near k = (0.17, 0.17, −0.17)", "sizes_of_the_largest_moments_within_atomic_spheres_μB": {"Cr": 0.83, "Cu": 0.72, "O": 0.16}}, "structure": {"cell": {"a": 3.662, "b": 4.996, "c": 6.368, "alpha": 78.21, "beta": 86.43, "gamma": 73.92}, "sites": [["Cu", "1a", 0, 0, 0], ["Cr", "2i", 0.2128, 0.529, 0.6783], ["O", "2i", 0.0969, 0.8363, 0.7451], ["O", "2i", 0.2572, 0.5134, 0.3852], ["O", "2i", 0.3102, 0.2513, 0.8837]], "relaxed_in": "r²SCAN+U (U = 1 eV on Cr)", "starting_structure": "a guess, made by putting other elements into another crystal's structure, and relaxing or resizing it with learned potentials"}, "ground_state": {"method": "r²SCAN+U", "program": "dft", "energy_above_hull_meV_per_atom": 75, "band_gap_eV": 0.39, "magnetic_order": "ferrimagnetic", "kind_of_order_is_decided_in_this_method": false}, "notes_on_the_results": {"notes": ["Both edges belong to the majority spin.", "The remaining notes are on the crystal's structure and ground state.", "The magnetic order is undecided, since the lowest states are too close to rank with confidence.", "The gap depends on the order: in r²SCAN+U and on the same k-points, another state, with opposed spins and no net moment, has a gap that is 0.11 eV wider."]}, "run_times": {"this_property": ["HSE06 single point with band energies (9 atoms, 72 k-points, bands at 9 k-points, spin-polarised): 35 s on 16 vCPUs (AMD EPYC)."]}}